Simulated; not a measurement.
{"material": "amorphous B₀.₈Ge₀.₂O₁.₆ on 4H-SiC", "family": "amorphous insulators on GaN and silicon carbide", "design": {"channel": "4H-SiC", "host": "B", "guest": "Ge", "share": 0.2, "nitrogen": 0}, "what": "one cell of amorphous B₀.₈Ge₀.₂O₁.₆", "formula": "B40Ge10O80", "method": "Quenched from the melt with the learned potential PET-MAD, which also gave the vibrations, and relaxed with its cell in r²SCAN (our DFT code). The gap with vibrations is from one snapshot, so its difference from the gap at rest is noisy. A gap is at Γ. It passes over one filled level for every 20 anions, and up to as many empty ones that are spread over fewer than ten atoms. The optical permittivity is from r²SCAN in VASP.", "check_against_measurements": {"summary": "Barriers for holes were compared with 18 photoemission values from three groups, mostly of simple oxides on GaN. A change of insulator within one group's values was 0.63 eV off, against 1.03 eV for predicting no change, but among the metal oxides alone it was hardly better than predicting no change. Barriers for electrons failed the same check (1.6 eV off, no better than no change), and oxynitrides, the interface's own dipole and the other properties are unchecked.", "properties": {"barrier for holes": {"bar": "missed, with an error in a change of 0.63 eV, where 0.5 was allowed and predicting no change gives 1.03", "least_change_taken_as_resolved": "0.65 eV"}}, "failed": {"barrier for electrons": "an error in a change of 1.63 eV, against a bar of 0.50 and 1.60 for predicting no change"}}, "known_limit": "Against 12 measured cases on GaN and SiC, ten of this method's conduction edges were within about 0.8 eV, as often high as low. MgO's was about 3 eV too low, and that of an oxide of Al and Ti 1.5 eV too high. So a change in the barrier for electrons between insulators was no better than predicting none.", "caveats": ["By our own rule, a cell is partly crystallised if its cations' strongest Bragg peak is over half a perfect crystal's. Glassy ones have 0.15 to 0.4 of it, and some lie between.", "The hybrid's gaps of these glasses can miss those of real films by about 2 eV either way. Silica's is 9.9 eV against a measured 8.9 (Afanas'ev and Stesmans, 2000), and MgO's barriers on GaN are 2.3 eV for holes and 0.1 for electrons, against a measured 1.2 and 2.8 (Supardan and colleagues, 2019)."], "quench_ps": 14.4, "partly_crystallised": false, "density_g_cm3": 1.955, "optical_permittivity_zz": 2.016, "gap_ev": {"r2scan": 5.295, "hse06": 6.518, "dielectric_dependent_pbe0": 9.988, "dielectric_dependent_pbe0_with_vibrations": 9.335}, "cations": {"B": {"anions_around": 2.975, "median_bond_angstrom": 1.367}, "Ge": {"anions_around": 4.0, "median_bond_angstrom": 1.746}}, "largest_force_left_ev_angstrom": 0.146, "structure_from_learned_potential": {"lattice_angstrom": [[12.626, 0.0, 0.0], [0.0, 12.626, 0.0], [0.0, 0.0, 12.626]], "sites_fractional": [["B", 0.4831, 0.0281, 0.4863], ["Ge", 0.2618, 0.648, 0.9194], ["B", 0.6506, 0.2562, 0.5429], ["O", 0.781, 0.1938, 0.2566], ["O", 0.7052, 0.6343, 0.4844], ["Ge", 0.6556, 0.3026, 0.7671], ["B", 0.0181, 0.4464, 0.6848], ["O", 0.3043, 0.4909, 0.3156], ["B", 0.027, 0.4239, 0.0476], ["O", 0.9951, 0.9008, 0.039], ["O", 0.4053, 0.7535, 0.4127], ["B", 0.3309, 0.2571, 0.2669], ["O", 0.0271, 0.9385, 0.8562], ["O", 0.1687, 0.8944, 0.9659], ["B", 0.347, 0.4503, 0.9782], ["O", 0.7436, 0.988, 0.4952], ["B", 0.674, 0.0182, 0.9662], ["O", 0.7712, 0.3782, 0.7507], ["O", 0.8629, 0.542, 0.5337], ["O", 0.754, 0.0583, 0.6964], ["O", 0.6629, 0.952, 0.8825], ["O", 0.596, 0.0125, 0.0404], ["Ge", 0.381, 0.1499, 0.0009], ["B", 0.8266, 0.9973, 0.427], ["B", 0.2206, 0.048, 0.7234], ["O", 0.6388, 0.0649, 0.2522], ["O", 0.4265, 0.3791, 0.9718], ["B", 0.965, 0.5123, 0.5068], ["O", 0.3151, 0.854, 0.0779], ["Ge", 0.4308, 0.4436, 0.2866], ["O", 0.0671, 0.5239, 0.0468], ["O", 0.8103, 0.0268, 0.3249], ["B", 0.3822, 0.8012, 0.0117], ["O", 0.6474, 0.6068, 0.869], ["O", 0.4919, 0.5334, 0.1998], ["O", 0.3578, 0.1959, 0.3508], ["B", 0.8432, 0.1157, 0.7226], ["O", 0.4993, 0.4159, 0.4041], ["O", 0.1452, 0.8715, 0.1509], ["O", 0.2839, 0.9643, 0.762], ["O", 0.4759, 0.9636, 0.3988], ["O", 0.0241, 0.4581, 0.5769], ["B", 0.3133, 0.7014, 0.3924], ["B", 0.2512, 0.574, 0.2684], ["O", 0.6433, 0.3724, 0.2936], ["O", 0.1694, 0.0579, 0.6312], ["Ge", 0.5714, 0.1081, 0.1374], ["B", 0.5484, 0.8101, 0.6928], ["B", 0.1465, 0.5899, 0.7309], ["O", 0.7927, 0.3769, 0.1283], ["B", 0.5205, 0.7766, 0.143], ["B", 0.8609, 0.3225, 0.7234], ["B", 0.4843, 0.3184, 0.904], ["O", 0.3542, 0.0318, 0.9326], ["O", 0.9272, 0.9778, 0.464], ["O", 0.5842, 0.6925, 0.169], ["O", 0.177, 0.6099, 0.6293], ["O", 0.3391, 0.5323, 0.9093], ["O", 0.4332, 0.1184, 0.1269], ["O", 0.6148, 0.2553, 0.6447], ["B", 0.1484, 0.5739, 0.0975], ["O", 0.9565, 0.3703, 0.7286], ["O", 0.0071, 0.5406, 0.4098], ["B", 0.9475, 0.604, 0.3454], ["B", 0.5922, 0.6605, 0.8109], ["O", 0.2015, 0.6536, 0.0449], ["O", 0.6006, 0.6042, 0.3345], ["O", 0.652, 0.3466, 0.4831], ["B", 0.7523, 0.1881, 0.9377], ["B", 0.0619, 0.9109, 0.9534], ["O", 0.6176, 0.2372, 0.1109], ["B", 0.3299, 0.12, 0.4218], ["B", 0.6678, 0.0611, 0.518], ["O", 0.2825, 0.6756, 0.2912], ["O", 0.9285, 0.4096, 0.0078], ["O", 0.6874, 0.1968, 0.8521], ["O", 0.5495, 0.3638, 0.8308], ["O", 0.0807, 0.3354, 0.0822], ["Ge", 0.5017, 0.8364, 0.3563], ["O", 0.8507, 0.2185, 0.6912], ["Ge", 0.7078, 0.2961, 0.1992], ["O", 0.3208, 0.7322, 0.6385], ["B", 0.9777, 0.7772, 0.2953], ["B", 0.9965, 0.8978, 0.4476], ["O", 0.5696, 0.0304, 0.5502], ["Ge", 0.2154, 0.315, 0.0987], ["Ge", 0.729, 0.9374, 0.7623], ["O", 0.9734, 0.8525, 0.2184], ["O", 0.924, 0.0707, 0.7797], ["B", 0.2941, 0.0364, 0.8455], ["O", 0.0986, 0.8995, 0.483], ["O", 0.2298, 0.1196, 0.8071], ["B", 0.6417, 0.675, 0.4058], ["B", 0.25, 0.6733, 0.5813], ["O", 0.9644, 0.8056, 0.3989], ["B", 0.7415, 0.0957, 0.2781], ["O", 0.9897, 0.672, 0.2721], ["B", 0.5998, 0.3763, 0.3936], ["O", 0.3097, 0.899, 0.5506], ["O", 0.1773, 0.6544, 0.8122], ["O", 0.4084, 0.3221, 0.2239], ["O", 0.2604, 0.2147, 0.0145], ["B", 0.3637, 0.8278, 0.6121], ["O", 0.8577, 0.8913, 0.7901], ["O", 0.5321, 0.7158, 0.7463], ["B", 0.2106, 0.8723, 0.0643], ["O", 0.7575, 0.0887, 0.9819], ["O", 0.1701, 0.552, 0.2012], ["O", 0.2358, 0.0668, 0.4184], ["O", 0.2488, 0.6698, 0.473], ["O", 0.0798, 0.5065, 0.7509], ["B", 0.8011, 0.5926, 0.4603], ["O", 0.4924, 0.849, 0.2189], ["O", 0.3486, 0.7549, 0.919], ["O", 0.8396, 0.608, 0.3594], ["B", 0.5602, 0.6105, 0.2342], ["O", 0.2312, 0.2609, 0.2259], ["O", 0.2725, 0.4363, 0.0572], ["B", 0.0376, 0.8744, 0.1358], ["O", 0.6189, 0.7808, 0.4061], ["O", 0.4664, 0.8536, 0.6386], ["O", 0.6474, 0.8546, 0.6909], ["O", 0.4848, 0.7853, 0.0419], ["B", 0.8447, 0.3494, 0.0363], ["O", 0.6873, 0.1659, 0.4946], ["O", 0.8145, 0.2683, 0.9719], ["Ge", 0.2028, 0.9794, 0.5213], ["B", 0.9338, 0.9663, 0.8098], ["O", 0.4036, 0.1001, 0.5006], ["O", 0.4734, 0.2105, 0.9147]]}, "structure_after_r2scan": {"lattice_angstrom": [[12.117, -0.774, -0.776], [-0.774, 13.263, 0.036], [-0.776, 0.036, 12.985]], "sites_fractional": [["B", 0.5098, 0.0307, 0.4297], ["Ge", 0.3131, 0.6306, 0.9118], ["B", 0.6352, 0.2417, 0.5797], ["O", 0.7383, 0.1539, 0.3054], ["O", 0.7249, 0.7048, 0.5394], ["Ge", 0.6605, 0.2813, 0.7969], ["B", 0.0148, 0.453, 0.7093], ["O", 0.3645, 0.5549, 0.3284], ["B", 0.0267, 0.4121, 0.0682], ["O", 0.0082, 0.8413, 0.9989], ["O", 0.359, 0.764, 0.4313], ["B", 0.3456, 0.2924, 0.2419], ["O", 0.0459, 0.9235, 0.8423], ["O", 0.186, 0.8433, 0.9399], ["B", 0.3647, 0.4366, 0.9655], ["O", 0.8096, 0.0537, 0.5019], ["B", 0.6574, 0.0192, 0.9779], ["O", 0.7869, 0.3552, 0.7824], ["O", 0.8679, 0.5964, 0.5842], ["O", 0.7489, 0.0529, 0.7293], ["O", 0.6636, 0.9492, 0.9049], ["O", 0.556, 0.0214, 0.0122], ["Ge", 0.3434, 0.14, 0.9754], ["B", 0.8384, 0.0028, 0.4205], ["B", 0.1943, 0.0649, 0.6677], ["O", 0.6014, 0.0203, 0.2251], ["O", 0.4312, 0.3615, 0.9693], ["B", 0.9415, 0.5377, 0.547], ["O", 0.3452, 0.8342, 0.065], ["Ge", 0.4649, 0.4807, 0.2971], ["O", 0.0817, 0.5046, 0.0497], ["O", 0.7664, 0.9847, 0.3298], ["B", 0.4279, 0.7922, 0.026], ["O", 0.5866, 0.5512, 0.7031], ["O", 0.5576, 0.5584, 0.2285], ["O", 0.3867, 0.2406, 0.3259], ["B", 0.8538, 0.1063, 0.7546], ["O", 0.5217, 0.4336, 0.4135], ["O", 0.1662, 0.8138, 0.1181], ["O", 0.2329, 0.9783, 0.7169], ["O", 0.4496, 0.9515, 0.3746], ["O", 0.9782, 0.4619, 0.6067], ["B", 0.2587, 0.7087, 0.3998], ["B", 0.2788, 0.5908, 0.2651], ["O", 0.6376, 0.332, 0.3383], ["O", 0.1639, 0.0811, 0.5667], ["Ge", 0.5361, 0.0879, 0.1222], ["B", 0.5251, 0.8131, 0.6768], ["B", 0.16, 0.6048, 0.7265], ["O", 0.7916, 0.3383, 0.1982], ["B", 0.5496, 0.7766, 0.1841], ["B", 0.8779, 0.3098, 0.762], ["B", 0.4853, 0.3036, 0.9105], ["O", 0.2945, 0.0335, 0.8977], ["O", 0.943, 0.9738, 0.4319], ["O", 0.6399, 0.729, 0.2228], ["O", 0.1345, 0.6443, 0.6301], ["O", 0.3878, 0.5255, 0.9158], ["O", 0.3921, 0.0958, 0.0994], ["O", 0.6026, 0.2309, 0.6772], ["B", 0.1839, 0.5576, 0.075], ["O", 0.9771, 0.3695, 0.7616], ["O", 0.9689, 0.5496, 0.4477], ["B", 0.9307, 0.6272, 0.3891], ["B", 0.546, 0.6297, 0.6857], ["O", 0.2238, 0.6291, 0.007], ["O", 0.6154, 0.6463, 0.3846], ["O", 0.5976, 0.3159, 0.5185], ["B", 0.7487, 0.1829, 0.9812], ["B", 0.0784, 0.8669, 0.9256], ["O", 0.5882, 0.2169, 0.1421], ["B", 0.3708, 0.1524, 0.3802], ["B", 0.7081, 0.0865, 0.5105], ["O", 0.2301, 0.6671, 0.3029], ["O", 0.9234, 0.4095, 0.0977], ["O", 0.6912, 0.184, 0.8841], ["O", 0.5674, 0.3456, 0.8557], ["O", 0.0694, 0.3216, 0.0582], ["Ge", 0.4714, 0.8248, 0.3754], ["O", 0.8705, 0.2081, 0.7447], ["Ge", 0.6862, 0.2607, 0.2476], ["O", 0.2662, 0.7916, 0.6193], ["B", 0.972, 0.7558, 0.2627], ["B", 0.0027, 0.9124, 0.3831], ["O", 0.6139, 0.0213, 0.478], ["Ge", 0.2085, 0.3037, 0.0581], ["Ge", 0.7196, 0.9355, 0.7903], ["O", 0.9821, 0.7734, 0.1615], ["O", 0.9432, 0.0571, 0.7934], ["B", 0.245, 0.0448, 0.8014], ["O", 0.1175, 0.927, 0.3989], ["O", 0.2033, 0.1302, 0.7524], ["B", 0.6439, 0.72, 0.4601], ["B", 0.1978, 0.7125, 0.5739], ["O", 0.9524, 0.834, 0.3231], ["B", 0.7008, 0.0535, 0.2851], ["O", 0.9725, 0.6594, 0.3007], ["B", 0.5862, 0.3559, 0.422], ["O", 0.3215, 0.9502, 0.5346], ["O", 0.252, 0.6487, 0.7869], ["O", 0.4029, 0.382, 0.2144], ["O", 0.2281, 0.2059, 0.9765], ["B", 0.3421, 0.871, 0.5989], ["O", 0.849, 0.889, 0.8145], ["O", 0.4932, 0.7093, 0.6625], ["B", 0.2328, 0.8281, 0.0398], ["O", 0.7464, 0.0876, 0.0239], ["O", 0.2417, 0.548, 0.1711], ["O", 0.2676, 0.104, 0.3887], ["O", 0.183, 0.6931, 0.4693], ["O", 0.097, 0.5214, 0.7605], ["B", 0.8126, 0.6574, 0.5165], ["O", 0.469, 0.7883, 0.2476], ["O", 0.4118, 0.736, 0.9366], ["O", 0.8453, 0.6743, 0.4199], ["B", 0.6079, 0.6451, 0.2793], ["O", 0.2497, 0.2569, 0.1816], ["O", 0.2693, 0.4202, 0.0129], ["B", 0.0522, 0.8086, 0.0941], ["O", 0.5886, 0.8029, 0.4618], ["O", 0.4513, 0.8786, 0.6452], ["O", 0.6314, 0.8426, 0.7198], ["O", 0.5324, 0.7993, 0.0822], ["B", 0.8392, 0.3344, 0.1085], ["O", 0.7065, 0.1808, 0.5466], ["O", 0.8047, 0.2668, 0.0294], ["Ge", 0.2151, 0.0118, 0.4723], ["B", 0.9435, 0.9562, 0.8173], ["O", 0.4688, 0.1219, 0.4278], ["O", 0.455, 0.2004, 0.9137]]}, "run_times": ["r²SCAN and HSE06 on the channel's crystal in our DFT code (8 atoms): 8 s on 16 vCPUs (Intel Xeon).", "melt, quench and vibrations of the glass with PET-MAD, 6 runs (130 atoms): 2,185 to 4,788 s each on 4 vCPUs (AMD EPYC, Intel Xeon).", "r²SCAN relaxation of the glass in our DFT code, 6 runs (130 atoms): 280 to 979 s each on 16 vCPUs (AMD EPYC, Intel Xeon).", "levels of the glass in our DFT code, once with HSE06 and twice with dielectric-dependent PBE0, 6 runs (130 atoms): 328 to 1,250 s each on 16 vCPUs (AMD EPYC, Intel Xeon).", "melt and quench of the insulator on the channel with PET-MAD, 10 runs (297 atoms): 1,166 to 2,501 s each on 16 vCPUs (AMD EPYC, Intel Xeon).", "r²SCAN relaxation of the stack in our DFT code, 10 runs (393 atoms): 218 to 578 s each on 16 vCPUs (AMD EPYC, Intel Xeon)."]}